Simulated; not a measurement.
{"formula": "NiIrCl6", "space_group": "P-31c", "property": "band gap", "method": {"name": "HSE06, without phonons or spin–orbit coupling", "program": "The DFT code (and the DFT code for the ground state's spin–orbit coupling)", "known_error": "In our tests on 44 magnetic insulators of 3d metals, HSE06 missed the measured gap, mostly an edge of absorption, by 0.7 eV on average, and was usually too wide."}, "notes": ["The least direct gap is taken within one spin.", "HSE06 can hold up moments and open a false gap in a compound that is really a metal, as many with one d electron or a mixed valence are.", "HSE06 with spin–orbit coupling isn't set up here for magnets.", "Spin–orbit coupling, which is left out, may change this gap.", "An atomic sphere holds only a third to three quarters of a 4d or 5d ion's spin.", "The remaining notes are on the crystal's structure and ground state.", "The ground state's two gaps alone don't show whether spin–orbit coupling has inverted the bands.", "The magnetic orders were compared without spin–orbit coupling, which is strong on Ir, and can change which is lowest.", "r²SCAN+U+rVV10 can choose the wrong magnetic order, or give one to a crystal that really has none."], "caution": "The crystal's structure or ground state is in some doubt; see the notes after the results.", "values": {"band_gap_eV": 0.5, "gap_type": "indirect", "valence_top_at": "M", "conduction_bottom_at": "Γ", "least_direct_gap_eV": 0.69, "least_direct_gap_at": "Γ", "band_gap_with_spin_orbit_eV": null, "sizes_of_the_largest_moments_within_atomic_spheres_μB": {"Ni": 1.66, "Ir": 0.58}}, "structure": {"cell": {"a": 5.996, "c": 11.114}, "sites": [["Ni", "2a", 0, 0, 0.25], ["Ir", "2c", "1/3", "2/3", 0.25], ["Cl", "12i", 0.0202, 0.3421, 0.1313]], "relaxed_in": "r²SCAN+U+rVV10 (U = 2.4 eV on Ni)", "starting_structure": "a calculated one, made by putting other elements into a structure from the Materials Project or the Crystallography Open Database and relaxing it with the learned potential PET-OMat"}, "ground_state": {"method": "r²SCAN+U+rVV10", "program": "The DFT code, and the DFT code for spin–orbit coupling, in r²SCAN's locally collinear form", "energy_above_hull_meV_per_atom": 0, "band_gap_eV": 0.0, "band_gap_with_spin_orbit_eV": 0.23, "magnetic_order": "ferrimagnetic"}, "notes_on_the_results": {"notes": ["Both edges belong to the majority spin.", "The structure was relaxed as a metal's, since r²SCAN+U+rVV10 leaves it no gap.", "The remaining notes are on the crystal's structure and ground state.", "The Ir ions lie on a symmetry axis and, by a rough count from the net moment, may have their d level partly filled. Uniform strains that split it led to no clearly lower state, but no run started from a Jahn–Teller distortion that alternates from ion to ion. So r²SCAN+U+rVV10 could have missed a gap that needs such a distortion, or an order of the orbitals or charges.", "The crystal comes out as a metal with its U, which suits insulators: a U favours moments, and an order of charges or orbitals that would open a gap can be missed.", "That build's U acts on slightly different orbitals, and its runs started from the ground state's moments, but not from its filling of the orbitals. The run with the coupling has a gap of 0.23 eV, and the ground state has none without it, where one under 0.05 eV counts as none. Of the run without the coupling, the DFT code warned, as it usually does for a metal with a U, that a state with another order of spins, orbitals or charges may be lower and have a gap.", "With spin–orbit coupling, Ir's spin density can point many ways within each atom, and r²SCAN has no unique form for that. The run with it takes the locally collinear form, which follows the spin's direction at each point. The gap and Ir's spin can depend strongly on that choice, and on the code. The projected form, which is the DFT code's default and takes only the spin along one axis, tends to give narrower gaps, and the multicollinear form wider ones. None is known to be the most accurate."]}, "run_times": {"this_property": ["HSE06 single point with band energies, 2 runs (16 atoms, 48 k-points, spin-polarised): 2.3 min (bands at 3 k-points) and 3.5 min (bands at 9 k-points) on 16 vCPUs (Intel Xeon).", "HSE06 single point with band energies (16 atoms, 48 k-points, bands at 9 k-points, spin-polarised): 98 s on 32 vCPUs (Intel Xeon).", "PBEsol+U single point, 4 runs (16 atoms, 12 k-points, spin-polarised): 9 to 19 s each on 4 vCPUs (Intel Xeon), summing to 53 s.", "PBEsol+U search for the lowest filling of the orbitals (16 atoms, 12 k-points, spin-polarised, light settings): 22 s on 4 vCPUs (Intel Xeon).", "Together these used 2.5 vCPU-hours."]}}